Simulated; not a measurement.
{"formula": "NbIn2", "space_group": "P4/mmm", "property": "optical response and colour of a metal", "method": {"name": "r²SCAN", "program": "dft", "known_error": "In our tests on 21 metals, its reflectance near 633 nm missed the measured one by 4 percentage points in the median, but by 19 to 28 in copper, TiN and AuAl₂, and in an earlier test by 38 in VN."}, "notes": ["The spectrum is that of independent particles, without local fields or spin–orbit coupling. The free electrons' damping isn't calculated, but taken as 0.1 eV. The transitions between bands are smeared by 0.1 eV, and their lifetimes, which would smooth peaks and dips, are left out.", "A reflectance is a flat surface's at normal incidence, and the colour is that of its mirror reflection in daylight. They and ε are means over polarisations. The film is free-standing and has that mean ε, and the sunlight is AM1.5G. The sphere is far smaller than the wavelength, and a value for a range is a mean over photon energy. The dip is the lowest clear local minimum from 390 to 750 nm, and its place is only rough.", "The lowest plasmon is taken as the first energy at which ε₁ rises through zero with an ε₂ under 2, or under 5 if that zero is sharp. The strongest peak of energy loss can lie far higher. Over 8 eV ε₁ often grazes zero, so the plasmon can be many eV wide, and another zero could have counted. Its energy hasn't been tested against measurement."], "values": {"unscreened_plasma_energy_of_free_electrons_eV": 4.31, "least_unscreened_plasma_energy_over_polarisations_eV": 1.97, "polarisation_of_plasmon_and_onset": "across c", "lowest_plasmon_eV": 14.15, "interband_onset_eV": null, "reflectance_percent": {"450 nm": 49, "550 nm": 47, "633 nm": 47, "650 nm": 46}, "permittivity_at_633_nm": {"ε1": 8.7, "ε2": 18}, "dip_in_reflectance": {"wavelength_nm": 720, "reflectance_percent": 45}, "interband_ε2": {"0.5 eV": 36, "0.75 eV": 38, "1 eV": 27, "1.25 eV": 16, "1.5 eV": 16, "2 eV": 18, "3 eV": 22, "5 eV": 12}, "colour_CIELAB": {"L*": 74, "a*": 0, "b*": -3, "C*": 3}, "sunlight_absorbed_by_an_opaque_piece_percent": 46, "daylight_through_a_10_nm_film_percent": 24, "width_of_hyperbolic_range_eV": 0.21, "absorption_of_a_small_sphere_in_water_um2_per_um3": {"400 to 700 nm": 9.9, "700 to 1350 nm": 6.7}, "mean_interband_ε2_from_800_to_2500_nm": 26}, "structure": {"cell": {"a": 3.001, "c": 7.2}, "sites": [["Nb", "1a", 0, 0, 0], ["In", "2h", 0.5, 0.5, 0.3024]], "relaxed_in": "r²SCAN", "starting_structure": "a calculated one from the Alexandria database"}, "ground_state": {"method": "r²SCAN", "program": "dft", "energy_above_hull_meV_per_atom": 37, "magnetic_order": "none"}, "notes_on_the_results": {"notes": ["The free electrons' plasma energy is 4.31 eV (5.1 across c and 2.0 along c). The plasmon is given for light polarised across c, where the crystal conducts best. That polarisation's ε₁ first rises through zero at 1.48 eV, but with an ε₂ of 14 that is too damped to count as a plasmon. The lowest zero that is sharp, or has little loss, is the plasmon at 14.15 eV.", "Up to 8 eV, the mean ε₂ of the transitions between bands has a local peak of 22 at 3.1 eV. For light polarised across c, the ε₂ of the transitions between bands is already over 1 at 0.3 eV, the lowest energy that is looked at, so no onset is given. A clear window, in which it stays under 1 just above the plasmon, is looked for only where the plasmon lies under 5 eV.", "At 633 nm, depending on the polarisation, it reflects 44% across c and 52% along c, a contrast of 7 points by the unrounded values.", "The absorption of a small sphere of it in water has no strong, clear peak between 0.5 and 5 eV, but rises to 39 μm² per μm³ by 5 eV. The sphere's plasmon needs ε₁ near −3.5 and a small ε₂.", "From 0.40 eV to 0.61 eV the crystal is hyperbolic: ε₁ is negative for one polarisation and positive for another, and in both larger in size than ε₂. The loss matters least at 0.45 eV, where ε is −98 + 74i across c and 31 + 23i along c. Its lower end is set by the positive ε₁, and just beyond it ε is 24 + 24i along c. Its upper end is set by the negative ε₁, and just beyond it ε is −48 + 48i across c.", "The remaining notes are on the crystal's structure and ground state.", "The crystal's relaxation began in space group Cmmm with 3 atoms in the primitive cell, and ended within 0.03 Å of the higher symmetry of space group P4/mmm."]}, "run_times": {"this_property": ["r²SCAN single point with independent-particle optics (3 atoms, 980 k-points, 245-point k-mesh for the optics, 45 bands, k·p interpolation between the k-points): 37 s on 4 vCPUs (AMD EPYC)."]}}